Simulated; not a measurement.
{"formula": "CaRhGe", "space_group": "P2_1/c", "property": "electric field gradients and quadrupole couplings", "method": {"name": "r²SCAN", "program": "dft", "known_error": "In our tests on 74 crystals, 83 quadrupole couplings of various elements lay typically 10% from the measured ones, and within 25% four times in five, though small ones can be far off."}, "notes": ["The gradients are for atoms at rest. Vzz is the tensor's principal value of largest size. A coupling is the size of eQVzz/h, for the isotope's tabulated quadrupole moment Q (Stone, IAEA, INDC(NDS)-0833, 2021)."], "caution": "Some of these results are doubtful; see the notes after them.", "values": {"sites": {"Ca": {"Vzz_1e21_V_per_m2": -1.16, "asymmetry": 0.63, "Vzz_axis": "at 26° to its shortest bond (to Rh)", "isotope": "43Ca", "quadrupole_coupling_size_MHz": 1.14, "highest_NQR_line_MHz": 0.234}, "Rh": {"Vzz_1e21_V_per_m2": -4.69, "asymmetry": 0.67}, "Ge": {"Vzz_1e21_V_per_m2": -9.04, "asymmetry": 0.96, "isotope": "73Ge", "quadrupole_coupling_size_MHz": 42.8, "highest_NQR_line_MHz": 6.57}}}, "structure": {"cell": {"a": 5.935, "b": 5.714, "c": 7.744, "beta": 114.44}, "sites": [["Ca", "4e", 0.2058, 0.1333, 0.3853], ["Rh", "4e", 0.3963, 0.6063, 0.3069], ["Ge", "4e", 0.228, 0.6329, 0.5397]], "relaxed_in": "r²SCAN", "starting_structure": "a calculated one from the Alexandria database"}, "ground_state": {"method": "r²SCAN", "program": "dft", "energy_above_hull_meV_per_atom": 36, "magnetic_order": "none"}, "notes_on_the_results": {"notes": ["At Rh and Ge, a coarser mesh of k-points may change the gradient by up to a quarter, or by 0.04 × 10²¹ V/m² where it is small.", "Where the asymmetry is near 1, Vzz's sign and axis say little.", "The remaining notes are on the crystal's structure and ground state.", "Another structure of this formula, one from OQMD in space group P4/nmm, lies 23 meV per atom below the crystal."]}, "run_times": {"this_property": ["r²SCAN single point with electric field gradients, 2 runs (12 atoms): 12 s (420 k-points) and 47 s (864 k-points) on 16 vCPUs."]}}